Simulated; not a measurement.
{"material": "amorphous Ge₁₄Te₇₆Se₁₀", "family": "infrared chalcogenide glasses", "design": {"base": "Te", "second": "Ge", "second_percent": 14, "third": "Se", "third_percent": 10, "fourth": null, "fourth_percent": 0}, "nominal_atomic_percent": {"Ge": 14.0, "Se": 10.0, "Te": 76.0}, "method": "One cell of this glass, which learned potentials quenched from the melt and DFT then relaxed. One cell's values scatter about the glass's. The melts were cooled under a load, which was chosen to bring six trial glasses near their measured densities. So fast a quench leaves more disorder than a real glass has, and the composition may really crystallise or unmix. VASP then calculated the cells in r²SCAN+rVV10 at one k-point, without spin. A cell counts as relaxed if no force is over 0.15 eV/Å. A learned potential proposes how the ions follow a strain or a field, and directions in which it slides are pinned. That can leave one cell's modulus a fifth too high. The moduli are Voigt's averages, an upper bound. Neighbours are counted within 0.4 Å of the sum of their covalent radii but not across four-membered rings, and their means are over the atoms. The mean bond length averages each kind of bond's median. The formation energy is from the elements' crystals and molecules, whose runs had their own cutoff and k-meshes, with no correction. The electrons' responses are plain r²SCAN's. The spectrum is of independent electrons on a finer mesh, with the empty bands raised by HSE06's shift. Tauc's line is fitted where α is 100,000 to 400,000 per cm. The index is at 1550 nm, from that spectrum alone. The index leaves out the defects' absorption, below the Tauc gap or under 0.25 eV in r²SCAN. A nearly gapless cell's index can be a fifth from the others'.", "check_against_measurements": {"summary": "Against measurements on chalcogenide films and glasses, this method's mean error, and its root-mean-square error in a change, were: density 3% low and 4% (32 cases, and 1 with no value); Young's modulus 14% low and 20% (32 cases); index 7% high and 11% (18 cases); dielectric constant κ 4% high and 24% (8 cases, and 2 with no value); Tauc gap 22% low and 29% (27 cases). Over amorphous materials of all sorts, they were 1% high and 2% for 50 bond lengths, and 1% high and 13% for 53 coordination numbers. Between like materials the Tauc gap did no better than predicting no change. There were too few cases to judge dielectric constant κ. No formation energy or thermal conductivity was compared.", "properties": {"density": {"bar": "met", "least_change_taken_as_resolved": "10%"}, "Young's modulus": {"bar": "missed, with an error in a change of 20%, against a bar of 13% and 44% for predicting no change", "least_change_taken_as_resolved": "22%"}, "refractive index": {"bar": "missed, with an error in a change of 11%, against a bar of 3.5% and 22% for predicting no change", "least_change_taken_as_resolved": "13%"}, "mean bond length": {"bar": "missed, with an error in a change of 2.7% among films, against a bar of 2% and 22% for predicting no change", "least_change_taken_as_resolved": "4%"}, "mean coordination number": {"bar": "missed, with an error in a change of 13% (15% among films), against a bar of 10% and 69% for predicting no change", "least_change_taken_as_resolved": "17%"}}, "failed": {"Tauc gap, between like materials": "an error in a change of 29%, against a bar of 9% and 24% for predicting no change"}}, "atoms_in_the_cell": {"Ge": 14, "Se": 10, "Te": 76}, "density_g_per_cm3": 5.269, "youngs_modulus_gpa": 17.143, "mean_coordination": 2.34, "mean_bond_length_angstrom": 2.677, "formation_energy_ev_per_atom": 0.058, "bulk_modulus_gpa": 12.821, "shear_modulus_gpa": 6.711, "failures": [], "structure_from_the_learned_potential": {"cubic_cell_side_angstrom": 15.156, "positions_angstrom": {"Ge": [[0.827, 13.193, 7.072], [12.111, 9.041, 1.731], [6.368, 7.225, 6.742], [2.109, 6.302, 12.742], [7.356, 9.364, 4.046], [9.585, 7.752, 8.806], [13.27, 8.574, 14.027], [9.239, 10.377, 10.58], [14.352, 11.604, 2.954], [13.6, 1.954, 11.453], [1.013, 2.767, 0.657], [12.676, 2.559, 0.009], [14.336, 8.21, 5.065], [2.936, 6.136, 1.101]], "Se": [[8.254, 7.546, 5.298], [14.353, 4.253, 0.265], [14.277, 13.573, 4.202], [9.158, 10.047, 8.183], [0.514, 9.905, 4.028], [11.803, 2.423, 12.924], [12.02, 11.101, 2.874], [11.045, 9.138, 14.754], [6.268, 5.306, 14.534], [14.332, 8.5, 1.052]], "Te": [[13.557, 0.296, 0.919], [9.038, 0.258, 0.427], [14.287, 6.177, 3.277], [5.019, 12.936, 6.545], [13.416, 12.411, 14.246], [0.567, 0.688, 14.339], [10.598, 3.368, 1.32], [7.316, 6.437, 9.06], [6.687, 0.214, 14.104], [2.351, 0.035, 3.603], [2.027, 6.337, 3.517], [1.289, 0.841, 9.551], [3.053, 12.437, 13.078], [10.614, 8.262, 11.188], [7.617, 7.172, 13.418], [7.967, 3.03, 13.12], [0.385, 0.624, 6.956], [7.751, 3.484, 3.317], [14.326, 10.416, 12.561], [3.361, 6.356, 8.992], [0.636, 7.097, 6.851], [3.465, 1.143, 12.588], [12.83, 11.733, 9.341], [4.818, 9.331, 6.762], [1.612, 12.458, 9.46], [8.395, 11.497, 5.097], [4.905, 3.049, 11.173], [11.089, 14.203, 5.811], [5.354, 3.142, 1.933], [5.533, 6.291, 1.742], [5.55, 11.587, 9.545], [5.492, 9.005, 0.595], [13.083, 2.371, 4.246], [8.131, 13.513, 8.685], [4.57, 1.468, 4.742], [10.656, 3.048, 5.481], [2.602, 12.179, 5.36], [2.375, 8.152, 14.715], [0.439, 3.633, 11.736], [14.188, 4.56, 5.64], [10.693, 14.709, 8.458], [3.082, 3.936, 14.745], [4.874, 5.408, 5.56], [6.798, 3.483, 5.94], [6.837, 0.688, 9.614], [6.753, 9.984, 11.459], [10.307, 4.051, 9.291], [4.736, 9.236, 3.964], [4.748, 13.817, 11.292], [1.201, 2.515, 3.228], [12.703, 2.654, 8.939], [0.217, 7.542, 11.187], [11.339, 6.366, 7.434], [0.458, 12.294, 0.774], [8.894, 0.922, 11.566], [9.236, 0.818, 4.689], [11.842, 8.698, 5.648], [14.508, 4.888, 9.463], [13.82, 9.282, 8.767], [4.318, 6.985, 11.441], [4.464, 12.301, 0.292], [8.914, 12.795, 1.268], [7.884, 11.622, 13.723], [13.607, 12.223, 6.541], [9.285, 5.316, 11.975], [1.455, 9.851, 8.585], [8.138, 9.193, 1.593], [3.747, 3.52, 8.72], [14.457, 14.691, 10.987], [10.09, 12.333, 12.132], [13.395, 6.357, 12.74], [6.989, 13.094, 3.341], [11.078, 7.031, 3.052], [4.379, 0.36, 7.299], [4.873, 15.026, 1.039], [10.716, 5.935, 0.354]]}}, "structure_relaxed_by_dft": {"cubic_cell_side_angstrom": 15.362, "positions_angstrom": {"Ge": [[0.733, 13.421, 7.194], [12.328, 9.114, 1.615], [6.589, 7.321, 6.937], [2.415, 6.618, 13.032], [7.446, 9.455, 4.18], [9.88, 7.978, 8.873], [13.507, 8.803, 14.08], [9.455, 10.505, 10.846], [14.475, 11.736, 3.032], [13.828, 2.029, 11.668], [0.962, 3.0, 0.549], [12.838, 2.596, 0.032], [14.518, 8.349, 5.054], [2.974, 6.334, 1.226]], "Se": [[8.429, 7.687, 5.465], [14.429, 4.381, 0.067], [14.46, 13.646, 4.35], [9.426, 10.321, 8.439], [0.47, 10.052, 4.071], [12.013, 2.153, 13.165], [12.167, 11.095, 2.917], [11.264, 9.317, 14.856], [6.625, 5.326, 14.979], [14.545, 8.645, 0.922]], "Te": [[13.791, 0.448, 1.088], [8.768, 0.291, 0.693], [14.536, 6.278, 3.276], [4.897, 13.069, 6.43], [13.521, 12.662, 14.554], [0.557, 0.804, 14.573], [10.702, 3.467, 1.223], [7.657, 6.564, 9.185], [6.428, 0.387, 14.564], [2.098, 0.393, 3.742], [2.023, 6.568, 3.66], [1.473, 0.656, 9.838], [3.001, 12.407, 12.835], [10.837, 8.37, 11.295], [6.966, 7.217, 13.391], [8.226, 3.056, 13.159], [0.267, 0.624, 7.332], [7.864, 3.609, 3.37], [14.589, 10.794, 12.805], [2.62, 5.788, 9.393], [0.677, 7.226, 6.812], [3.265, 0.907, 12.779], [13.3, 11.794, 9.665], [4.974, 9.365, 6.946], [1.78, 12.525, 9.417], [8.395, 11.655, 5.184], [4.836, 2.905, 11.683], [11.315, 14.493, 5.923], [5.464, 3.325, 2.047], [5.592, 6.323, 1.907], [5.625, 11.774, 9.581], [5.628, 9.069, 0.856], [13.107, 2.412, 4.517], [8.338, 13.824, 8.77], [4.48, 1.501, 4.816], [10.623, 3.171, 5.586], [2.423, 12.751, 5.204], [2.623, 8.41, 15.073], [0.437, 3.736, 11.853], [14.248, 4.65, 5.643], [10.845, 14.998, 8.575], [3.04, 4.267, 14.883], [5.104, 5.396, 5.973], [7.042, 3.455, 6.039], [6.884, 0.667, 9.676], [6.9, 10.299, 11.589], [10.396, 4.018, 9.475], [4.838, 9.233, 4.09], [4.824, 13.924, 11.256], [1.087, 2.902, 3.139], [12.889, 2.628, 9.238], [0.297, 8.045, 11.171], [11.635, 6.688, 7.359], [0.313, 12.606, 0.887], [8.778, 0.793, 11.786], [9.398, 0.822, 4.789], [11.964, 8.85, 5.559], [0.005, 4.52, 9.202], [14.261, 9.398, 8.856], [4.697, 6.876, 11.676], [4.59, 12.072, 15.069], [8.765, 12.955, 1.276], [7.797, 12.015, 13.819], [13.756, 12.272, 6.792], [9.742, 5.133, 11.871], [1.672, 9.995, 8.321], [8.297, 9.201, 1.752], [4.216, 3.528, 9.068], [14.766, 14.974, 11.302], [10.303, 12.437, 12.349], [13.896, 6.609, 12.721], [6.877, 13.132, 3.419], [11.261, 7.07, 2.848], [4.36, 0.284, 7.325], [4.633, 14.571, 0.946], [10.87, 6.02, 0.201]]}}, "run_times": ["melt and quench on a learned NEP in LAMMPS, and an anneal on PET-MAD-S 1.6, 6 runs (100 atoms): 1,074 to 1,186 s each on 4 vCPUs (AMD EPYC).", "r²SCAN+rVV10 relaxation in VASP, 6 runs (100 atoms): 1,089 to 2,007 s each on 16 vCPUs (AMD EPYC, Intel Xeon).", "r²SCAN response to a field in VASP, with no result, 3 runs: 201 to 13,158 s each on 16 vCPUs (AMD EPYC).", "r²SCAN+rVV10 elastic constants in VASP, 6 runs (100 atoms): 923 to 1,988 s each on 16 vCPUs (AMD EPYC, Intel Xeon).", "HSE06 levels in VASP, 4 runs (100 atoms): 185 to 306 s each on 16 vCPUs (AMD EPYC).", "r²SCAN optical spectrum in VASP, 4 runs (100 atoms): 568 to 1,204 s each on 16 vCPUs (AMD EPYC).", "r²SCAN response to a field in VASP (100 atoms): 3,764 s on 16 vCPUs (AMD EPYC)."]}